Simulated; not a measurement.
{"formula": "ZnCrN2", "space_group": "I-42d", "property": "relaxed structure and formation energy", "method": {"name": "r²SCAN", "program": "dft", "known_error": "On magnetic metals in our tests, it missed measured formation enthalpies by 0.08 eV per atom and volumes by 2% on average. Its competing phases and elements may have used any of our builds. Put on one zero, their energies agreed within 0.13 meV per atom in nine of ten, but about one magnetic run in fifty ended in another state."}, "notes": ["A learned potential took the relaxation's first steps, and DFT finished it. No distortion of lower symmetry was looked for, except any that an order of spins or orbitals brings, so the crystal may be unstable against one.", "The hull is built from a list of measured and predicted phases of these elements, in the same method. Most of those were relaxed by a learned potential and then loosely by DFT, which in a few left the potential's cell as it was.", "In our tests the cohesive energies of 22 transition metals missed by 0.4 eV per atom on average, and a compound carries its elements' errors in proportion.", "The states at the Fermi level are averaged over about 0.1 eV.", "The formation energy is relative to hcp Zn, antiferromagnetic bcc Cr and N₂ molecules.", "r²SCAN can give a metal moments that are too large, or that the real one lacks, and can choose the wrong order."], "caution": "Some of these results are doubtful; see the notes after them.", "values": {"formation_energy_eV_per_atom": -0.412, "energy_above_hull_meV_per_atom": 56, "cohesive_energy_eV_per_atom": 4.05, "band_gap_eV": 0.0, "states_at_fermi_level_per_eV_per_atom": 0.1, "unenhanced_sommerfeld_coefficient_mJ_per_K2_per_mol_of_atoms": 0.24, "density_g_per_cm3": 5.39, "volume_Å3_per_atom": 11.19, "magnetic_order": "ferromagnetic", "kind_of_order_is_decided_in_this_method": true, "net_moment_μB_per_formula_unit": 2.0, "dimensions_of_bonding": 3, "is_polar": false, "nearest_neighbours_Å": {"Cr–N": 1.86, "Zn–N": 2.03}, "neighbours": {"Zn": "4 N at 2.03 Å [ZnN₄ tetrahedron]", "Cr": "4 N at 1.86 Å [CrN₄ tetrahedron]", "N": "2 Cr at 1.86 Å and 2 Zn at 2.03 Å"}, "shortest_distances_of_other_pairs_Å": {"Zn–Zn": 3.16, "Zn–Cr": 3.16, "Cr–Cr": 3.16}, "lowest_mixture_of_other_formulas": [{"formula": "Zn3CrN4", "space_group": "Pmn2_1", "share_of_atoms": 0.667, "formation_energy_eV_per_atom": -0.272, "structure_is_from": "Alexandria"}, {"formula": "CrN", "space_group": "Fm-3m", "share_of_atoms": 0.333, "formation_energy_eV_per_atom": -0.862, "structure_is_from": "the Materials Project"}], "energy_above_that_mixture_meV_per_atom": 56}, "structure": {"cell": {"a": 4.48, "c": 8.92}, "sites": [["Zn", "4a", 0, 0, 0], ["Cr", "4b", 0, 0, 0.5], ["N", "8d", 0.2828, 0.25, 0.125]], "relaxed_in": "r²SCAN", "before_relaxation": {"source": "a calculated one from the Alexandria database", "space_group": "I-42d", "cell": {"a": 4.522, "c": 8.982}, "sites": [["Zn", "4a", 0, 0, 0], ["Cr", "4b", 0, 0, 0.5], ["N", "8d", 0.286, 0.25, 0.125]]}}, "notes_on_the_results": {"notes": ["Through its 4 N, Zn shares corners with 4 Zn (Zn–N–Zn 103°) and 8 Cr. Through its 4 N, Cr shares corners with 8 Zn and 4 Cr (Cr–N–Cr 117°).", "Another structure of this formula, one from the Materials Project in space group Pna2_1, lies 1 meV per atom above the crystal, which counts as a tie, and has nearly the same volume.", "It has no gap, as the valence and conduction bands overlap, by at least 0.21 eV.", "Its bands, in r²SCAN, touch or overlap only slightly, and that functional can close a real gap."]}, "run_times": {"relaxation_and_ground_state": ["The learned potential PET-OMat, first guess at the structure, which DFT may not use (8 atoms): 7 s on 4 vCPUs (Intel Xeon).", "r²SCAN single point, 13 runs (8 atoms): from 8 s (400 k-points, light settings) to 29 s (972 k-points, spin-polarised) on 4 vCPUs (AMD EPYC), summing to 2.9 min.", "r²SCAN single point, 9 runs (spin-polarised): from 7 s (16 atoms, 216 k-points, light settings) to 16 s (32 atoms, 108 k-points, light settings) on 16 vCPUs (AMD EPYC), summing to 94 s.", "r²SCAN relaxation, 2 runs (spin-polarised): 10 s (8 atoms, 432 k-points, 6 steps) and 17 s (16 atoms, 120 k-points, 5 steps) on 16 vCPUs (AMD EPYC).", "r²SCAN single point with band energies, 2 runs (8 atoms, 972 k-points, spin-polarised): 18 s (bands at 210 k-points) and 25 s (bands at 658 k-points) on 16 vCPUs (AMD EPYC).", "r²SCAN single point with band energies, 4 runs (8 atoms, 972 k-points, spin-polarised): from 27 s (bands at 14 k-points) to 30 s (bands at 22 k-points) on 4 vCPUs (AMD EPYC), summing to 1.9 min.", "Together these used 63 vCPU-minutes."]}}